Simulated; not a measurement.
{"formula": "Ga3AlP4", "space_group": "I-42m", "property": "second-order optical susceptibility", "method": {"name": "r²SCAN perturbation theory to third order, for the electrons at low frequency with the ions held", "program": "The DFT code, with our own scripts for the figures over directions", "known_error": "In our tests on 17 crystals with gaps over 1.5 eV in r²SCAN, a main entry was typically 15% from the one measured with infrared light and at worst 3 times it, in NaNO₂, and small entries were far rougher."}, "notes": ["The response has local fields but no excitons, and keeps r²SCAN's own gap, which is about 1.9 eV on its k-mesh, though a mesh can miss the band edges.", "d is half of χ⁽²⁾, in Voigt's notation with x, y and z along a, b and c. Symmetry, and Kleinman's at low frequency, gives the entries that aren't listed, and all change sign in the inverted crystal.", "A powder's d is Kurtz and Perry's root mean square over orientations, which ignores phase matching. The largest d is a size, without its sign.", "Miller's ratio is the powder's d over the cube of the mean linear susceptibility.", "A direction in square brackets is a lattice vector's.", "The remaining notes are on the crystal's structure and ground state.", "The gap in r²SCAN is typically 20 to 30% too narrow, by our tests."], "caution": "Some of these results are doubtful; see the notes after them.", "structure": {"cell": {"a": 5.459, "c": 10.918}, "sites": [["Ga", "2a", 0, 0, 0], ["Ga", "4d", 0, 0.5, 0.25], ["Al", "2b", 0, 0, 0.5], ["P", "8i", 0.2502, 0.2502, 0.375]], "relaxed_in": "r²SCAN", "starting_structure": "a calculated one from the Alexandria database"}, "values": {"powder_d_pm_per_V": 28.9, "largest_d_with_pump_and_harmonic_polarised_alike_pm_per_V": 39.5, "light_polarised_for_that_d": "along [221]", "d_pm_per_V": {"d14": -34.2}, "refractive_indices_for_light_polarised": {"across c": 2.969, "along c": 2.971}, "miller_ratio_pm_per_V": 0.061}, "ground_state": {"method": "r²SCAN", "program": "dft", "energy_above_hull_meV_per_atom": 3, "magnetic_order": "none"}, "notes_on_the_results": {"notes": ["The k-points, the basis and the real-space grids leave an error of up to about 5% of the largest entry of χ⁽²⁾. That is the program's own bound, whose part from the k-points was 2 to 25 times the true error in our tests."]}, "run_times": {"this_property": ["r²SCAN DFPT Raman tensors and χ⁽²⁾ with their ground state (8 atoms, 5×5×5 k-mesh, 640-point k-mesh for the field's response in a reduced basis): 12 min on 16 vCPUs (AMD EPYC)."]}}